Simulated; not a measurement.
{"formula": "Cs2NaFeCl6", "space_group": "Fm-3m", "property": "the optical frequencies, with the atoms that move in each", "method": {"name": "lattice dynamics at Γ, starting from the crystal as relaxed in vdW-DF3-opt2", "program": "VASP 6.6.1", "run_in": "vdW-DF3-opt2", "as_run": ["VASP calculated the vibrations at Γ from displacements in vdW-DF3-opt2, for the relaxed crystal, in its magnetic order and averaged over that order's domains."], "in_general": "The harmonic frequencies at the zone centre of the primitive cell are calculated in the ground state's own method and magnetic order, for a metal or an insulator. They leave out the longitudinal shift, anharmonicity and the rest of the zone, so they can't show that a crystal is stable. Against 15 or more crystals' measurements, r²SCAN's and HSE06's highest frequency was typically 2 or 3% off, more if soft. Our DFT code gives the force constants, or VASP the forces on displaced atoms, from which our own scripts take them. The scripts impose the crystal's symmetry and the acoustic sum rule, and find the modes."}, "notes": ["VASP calculated the vibrations at Γ from displacements in vdW-DF3-opt2, for the relaxed crystal, in its magnetic order and averaged over that order's domains."], "structure": {"cell": {"a": 10.256}, "sites": [["Cs", "8c", 0.25, 0.25, 0.25], ["Na", "4a", 0, 0, 0], ["Fe", "4b", 0.5, 0.5, 0.5], ["Cl", "24e", 0.2663, 0, 0]], "relaxed_in": "vdW-DF3-opt2", "starting_structure": "a measured one from the Crystallography Open Database"}, "values": {"lowest_optical_vibration_at_Γ_in_cm⁻¹": 54, "highest_vibration_at_Γ_without_the_longitudinal_shift_in_cm⁻¹": 283}, "notes_on_the_results": {"notes": ["Optical vibrations at Γ in cm⁻¹, each with the element that has the largest share of its kinetic energy: 54 (×3, 98% Cs), 56 (×3, 100% Cl), 71 (×3, 51% Cs), 106 (×3, 100% Cl), 129 (×3, 50% Cl), 156 (×3, 98% Cl), 171 (×2, 100% Cl), 195 (×3, 54% Na), 242 (×3, 73% Cl), 283 (100% Cl). In a polar crystal these are the transverse frequencies.", "Each element's frequency in cm⁻¹, if one of its atoms moved in every primitive cell, all in step, with the other atoms held, as a root mean square over sites and directions: Cs 55, Na 165, Fe 178 and Cl 153. The root mean square of all the frequencies at Γ, with the three acoustic ones as zero, is 144 cm⁻¹."]}, "run_times": {"this_calculation": ["VASP, vdW-DF3-opt2 forces in one displaced cell for Γ phonons, 32 runs (20 atoms, spin-polarised): from 7.4 min (72 k-points) to 52 min (256 k-points) on 16 vCPUs, summing to 10 h."]}}